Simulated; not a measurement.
{"formula": "RbMnRu2O8", "space_group": "P-1", "property": "band gap", "method": {"name": "HSE06, without phonons or spin–orbit coupling", "program": "dft", "known_error": "In our tests on 44 magnetic insulators of 3d metals, HSE06 missed the measured gap, mostly an edge of absorption, by 0.7 eV on average, and was usually too wide."}, "notes": ["Whether the gap is direct is judged in the zone of the magnetic cell, which is twice as large as the crystal's primitive cell and folds its bands.", "The remaining notes are on the crystal's structure and ground state.", "r²SCAN can choose the wrong magnetic order, or give one to a crystal that really has none."], "caution": "Some of these results are doubtful; see the notes after them.", "structure": {"cell": {"a": 4.953, "b": 5.041, "c": 8.169, "alpha": 82.17, "beta": 83.25, "gamma": 70.14}, "sites": [["Rb", "1a", 0, 0, 0], ["Mn", "1b", 0, 0, 0.5], ["Ru", "2i", 0.396, 0.3921, 0.297], ["O", "2i", 0.2253, 0.7706, 0.6806], ["O", "2i", 0.2291, 0.2361, 0.4733], ["O", "2i", 0.2717, 0.7579, 0.3228], ["O", "2i", 0.308, 0.3373, 0.1095]], "relaxed_in": "r²SCAN", "starting_structure": "a calculated one from the Alexandria database"}, "values": {"band_gap_eV": 1.81, "gap_type": "indirect", "least_direct_gap_eV": 1.86}, "ground_state": {"method": "r²SCAN", "program": "dft", "energy_above_hull_meV_per_atom": 147, "band_gap_eV": 0.49, "magnetic_order": "antiferromagnetic"}, "notes_on_the_results": {"notes": ["HSE06 can hold up moments and open a false gap in a compound of a 4d or 5d metal that is really a metal, as many ruthenates and molybdates are.", "The remaining notes are on the crystal's structure and ground state.", "The crystal's relaxation began in space group C2/m with 12 atoms in the primitive cell, and didn't keep that symmetry.", "The ground state leaves out spin–orbit coupling, which is strong on Ru, and can change or remove the moments, and with them the order and any gap."]}, "run_times": {"this_property": ["HSE06 single point with band energies (24 atoms, 20 k-points, bands at 7 k-points, spin-polarised): 35 s on 16 vCPUs (AMD EPYC)."]}}